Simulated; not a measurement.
{"formula": "KSb", "space_group": "P2_1/c", "property": "relaxed structure and ground state", "method": {"name": "B3LYP", "program": "dft", "in_general": "The crystal is relaxed with density functional theory in a plane-wave PAW code, using B3LYP, a hybrid functional that was fitted to molecules, with a fifth of exact exchange, with spin. DFT starts from a learned potential's guess (PET-MAD or PET-OMat) where that lies near the starting structure, and from the starting structure too where the guess goes far. A few collinear magnetic orders are tried wherever a moment survives, and the relaxation keeps the starting symmetry unless such an order lowers it. All this is at 0 K, for perfectly ordered crystals, without zero-point energy, spin–orbit coupling, a Hubbard U or long-range dispersion forces. Here r²SCAN relaxes each crystal first and searches its magnetic orders. B3LYP then relaxes it again on a coarser k-mesh, and its energy is corrected to the usual mesh by the change that r²SCAN shows between the two. In HSE06, where we tested it, that leaves an error of about 2 meV per atom in an insulator, and up to 20 in a metal. Where both functionals give a crystal no moments and a gap of over 0.15 eV, and r²SCAN shows that the coarser mesh displaces its structure, that is corrected in the same way."}, "values": {"volume_Å3_per_atom": 40.76, "density_g_per_cm3": 3.28, "band_gap_eV": 1.54, "least_direct_gap_eV": 1.56, "magnetic_order": "none"}, "structure": {"cell": {"a": 7.416, "b": 7.089, "c": 13.735, "beta": 115.42}, "sites": [["K", "4e", 0.2187, 0.1032, 0.3295], ["K", "4e", 0.2442, 0.665, 0.5344], ["Sb", "4e", 0.3251, 0.1658, 0.6245], ["Sb", "4e", 0.3221, 0.6007, 0.2853]], "relaxed_in": "B3LYP", "starting_structure": "a measured one from the Crystallography Open Database", "before_relaxation": {"space_group": "P2_1/c", "cell": {"a": 7.156, "b": 6.917, "c": 13.355, "beta": 115.17}, "sites": [["K", "4e", 0.2189, 0.101, 0.3318], ["K", "4e", 0.2395, 0.6668, 0.5317], ["Sb", "4e", 0.3191, 0.1662, 0.6231], ["Sb", "4e", 0.3222, 0.6009, 0.2865]]}}, "measured": ["Measured at an unlisted temperature: a = 7.156 Å, b = 6.917 Å, c = 13.355 Å and β = 115.17° (Zeitschrift für Kristallographie 155, 307, 1981; COD 8103558). The relaxed volume is 9.0% larger. In the measured cell, the relaxed fractional coordinates put every atom within 0.04 Å of its measured place."], "notes_on_the_results": {"notes": ["Relaxed KSb: space group P2_1/c, 16 atoms in the primitive cell, 40.76 Å³ per atom, 3.28 g/cm³", "Neighbours: K1 has 6 Sb at 3.63 to 3.81 Å and 8 K at 3.96 to 4.85 Å [2 more Sb at 4.32 to 4.74 Å]. K2 has 7 Sb at 3.63 to 4.39 Å and 4 K at 3.96 to 4.55 Å [1 more Sb at 4.73 Å]. Sb1 has 2 Sb at 2.89 and 2.91 Å (110° apart) and 6 K at 3.63 to 4.02 Å [1 more K at 4.39 Å]. Sb2 has 2 Sb at 2.89 and 2.91 Å (113° apart) and 6 K at 3.63 to 3.75 Å [1 more K at 4.32 Å].", "Elemental Sb couldn't be calculated in B3LYP, so there is no formation energy.", "Magnetism: no moments.", "r²SCAN had relaxed the crystal to 38.58 Å³ per atom.", "Band gap (B3LYP): 1.54 eV, indirect, from a point near k = (0.15, 0, 0.18) to a point near k = (0.23, 0, −0.03). At their nearest, the two edges' k-points lie 0.10 Å⁻¹ apart. The least direct gap is 1.56 eV, at a point near k = (0.23, 0, −0.03). On this structure r²SCAN's gap is 0.86 eV, and its least direct gap is 0.88 eV. Here k is in the reciprocal axes of the conventional cell."]}, "run_times": {"this_calculation": ["r²SCAN single point, 2 runs (16 atoms, 18 k-points): 20 s and 45 s (spin-polarised) on 4 vCPUs (Intel Xeon).", "r²SCAN single point (16 atoms, 64 k-points): 22 s on 16 vCPUs (Intel Xeon).", "r²SCAN relaxation, 2 runs (16 atoms): 8 s (60 k-points, 2 steps) and 9 s (18 k-points, 8 steps) on 16 vCPUs (AMD EPYC).", "B3LYP relaxation (16 atoms, 18 k-points, 6 steps): 70 s on 32 vCPUs (AMD EPYC).", "r²SCAN single point with band energies, 2 runs (16 atoms, 36 k-points): 7 s (bands at 27 k-points) and 12 s (bands at 65 k-points) on 16 vCPUs (AMD EPYC).", "B3LYP single point (16 atoms, 24 k-points): 18 s on 32 vCPUs (AMD EPYC).", "B3LYP single point with band energies (16 atoms, 24 k-points, bands at 3 k-points): 38 s on 32 vCPUs (AMD EPYC).", "Together these used 87 vCPU-minutes."]}}